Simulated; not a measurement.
{"material": "amorphous BTaO₄ on GaN", "family": "amorphous insulators on GaN and silicon carbide", "design": {"channel": "GaN", "host": "Ta", "guest": "B", "share": 0.5, "nitrogen": 0}, "what": "one periodic stack of amorphous BTaO₄ and GaN(0001), with two interfaces", "formula": "Ga120Ta19B19H18N120O85", "method": "Quenched from the melt with the learned potential PET-MAD, and partly relaxed in r²SCAN with the channel's inner planes held. The barriers use this stack's line-up, HSE06 edges for the channel, and dielectric-dependent PBE0 edges for the vibrating glass. The channel is two mirrored halves, whose backs are capped with hydrogen and face each other across a gap.", "check_against_measurements": {"summary": "Barriers for holes were compared with 18 photoemission values from three groups, mostly of simple oxides on GaN. A change of insulator within one group's values was 0.63 eV off, against 1.03 eV for predicting no change, but among the metal oxides alone it was hardly better than predicting no change. Barriers for electrons failed the same check (1.6 eV off, no better than no change), and oxynitrides, the interface's own dipole and the other properties are unchecked.", "properties": {"barrier for holes": {"bar": "missed, with an error in a change of 0.63 eV, where 0.5 was allowed and predicting no change gives 1.03", "least_change_taken_as_resolved": "0.65 eV"}}, "failed": {"barrier for electrons": "an error in a change of 1.63 eV, against a bar of 0.50 and 1.60 for predicting no change"}}, "known_limit": "Against 12 measured cases on GaN and SiC, ten of this method's conduction edges were within about 0.8 eV, as often high as low. MgO's was about 3 eV too low, and that of an oxide of Al and Ti 1.5 eV too high. So a change in the barrier for electrons between insulators was no better than predicting none.", "caveats": ["By our own rule, a cell is partly crystallised if its cations' strongest Bragg peak is over half a perfect crystal's. Glassy ones have 0.15 to 0.4 of it, and some lie between.", "The hybrid's gaps of these glasses can miss those of real films by about 2 eV either way. Silica's is 9.9 eV against a measured 8.9 (Afanas'ev and Stesmans, 2000), and MgO's barriers on GaN are 2.3 eV for holes and 0.1 for electrons, against a measured 1.2 and 2.8 (Supardan and colleagues, 2019)."], "against_photoemission": "This very pair wasn't compared. In the check's Ta₂O₅ on GaN, the insulator's conduction edge over the channel's valence edge is 0.78 eV above one group's measured value, and the barrier for holes is 0.44 eV above one group's measured value. This design may miss by another amount.", "quench_ps": 13.8, "partly_crystallised": false, "strongest_bragg_peak_of_the_cations": 0.259, "barriers_ev": {"electrons": 1.458, "holes": 1.91}, "r2scan_gap_at_one_k_point_ev": 2.366, "largest_force_left_ev_angstrom": 0.323, "structure_from_learned_potential": {"lattice_angstrom": [[9.567, 5.524, 0.0], [-9.567, 5.524, 0.0], [0.0, 0.0, 47.559]], "sites_fractional": [["Ga", 0.9945, 0.4965, 0.5871], ["Ga", 0.1666, 0.8339, 0.5916], ["Ga", 0.0032, 0.0112, 0.5879], ["Ga", 0.158, 0.3291, 0.5916], ["Ga", 0.3331, 0.6665, 0.5878], ["Ga", 0.3304, 0.1626, 0.5904], ["Ga", 0.4987, 0.5016, 0.5911], ["Ga", 0.6672, 0.8323, 0.5911], ["Ga", 0.4999, 0.0021, 0.5899], ["Ga", 0.6661, 0.3368, 0.5873], ["Ga", 0.8353, 0.6682, 0.5906], ["Ga", 0.8263, 0.1629, 0.5899], ["N", 0.1645, 0.6674, 0.5764], ["N", 0.331, 0.9956, 0.5764], ["N", 0.1736, 0.1737, 0.5752], ["N", 0.3302, 0.4962, 0.5764], ["N", 0.5024, 0.8358, 0.5771], ["N", 0.4955, 0.333, 0.5772], ["N", 0.6678, 0.6664, 0.5771], ["N", 0.8282, 0.9977, 0.576], ["N", 0.663, 0.1675, 0.5752], ["N", 0.8307, 0.503, 0.5747], ["N", 0.0029, 0.8402, 0.5777], ["N", 0.994, 0.3283, 0.5764], ["Ga", 0.1667, 0.6676, 0.5353], ["Ga", 0.3329, 0.9993, 0.5356], ["Ga", 0.1685, 0.1686, 0.5351], ["Ga", 0.3328, 0.4983, 0.5358], ["Ga", 0.5013, 0.8344, 0.5357], ["Ga", 0.4985, 0.3333, 0.5358], ["Ga", 0.6668, 0.6665, 0.536], ["Ga", 0.8319, 0.9994, 0.5353], ["Ga", 0.6663, 0.1665, 0.5349], ["Ga", 0.8327, 0.5007, 0.5345], ["Ga", 0.0008, 0.8343, 0.536], ["Ga", 0.9996, 0.3318, 0.5354], ["N", 0.0, 0.5, 0.5219], ["N", 0.1667, 0.8333, 0.5219], ["N", 0.0, 0.0, 0.5219], ["N", 0.1667, 0.3333, 0.5219], ["N", 0.3333, 0.6667, 0.5219], ["N", 0.3333, 0.1667, 0.5219], ["N", 0.5, 0.5, 0.5219], ["N", 0.6667, 0.8333, 0.5219], ["N", 0.5, 0.0, 0.5219], ["N", 0.6667, 0.3333, 0.5219], ["N", 0.8333, 0.6667, 0.5219], ["N", 0.8333, 0.1667, 0.5219], ["Ga", 0.0, 0.5, 0.4807], ["Ga", 0.1667, 0.8333, 0.4807], ["Ga", 0.0, 0.0, 0.4807], ["Ga", 0.1667, 0.3333, 0.4807], ["Ga", 0.3333, 0.6667, 0.4807], ["Ga", 0.3333, 0.1667, 0.4807], ["Ga", 0.5, 0.5, 0.4807], ["Ga", 0.6667, 0.8333, 0.4807], ["Ga", 0.5, 0.0, 0.4807], ["Ga", 0.6667, 0.3333, 0.4807], ["Ga", 0.8333, 0.6667, 0.4807], ["Ga", 0.8333, 0.1667, 0.4807], ["N", 0.1667, 0.6667, 0.4673], ["N", 0.3333, 1.0, 0.4673], ["N", 0.1667, 0.1667, 0.4673], ["N", 0.3333, 0.5, 0.4673], ["N", 0.5, 0.8333, 0.4673], ["N", 0.5, 0.3333, 0.4673], ["N", 0.6667, 0.6667, 0.4673], ["N", 0.8333, 1.0, 0.4673], ["N", 0.6667, 0.1667, 0.4673], ["N", 0.8333, 0.5, 0.4673], ["N", 0.0, 0.8333, 0.4673], ["N", 1.0, 0.3333, 0.4673], ["Ga", 0.1667, 0.6667, 0.4261], ["Ga", 0.3333, 1.0, 0.4261], ["Ga", 0.1667, 0.1667, 0.4261], ["Ga", 0.3333, 0.5, 0.4261], ["Ga", 0.5, 0.8333, 0.4261], ["Ga", 0.5, 0.3333, 0.4261], ["Ga", 0.6667, 0.6667, 0.4261], ["Ga", 0.8333, 1.0, 0.4261], ["Ga", 0.6667, 0.1667, 0.4261], ["Ga", 0.8333, 0.5, 0.4261], ["Ga", 0.0, 0.8333, 0.4261], ["Ga", 1.0, 0.3333, 0.4261], ["N", 0.0, 0.5, 0.4127], ["N", 0.1667, 0.8333, 0.4127], ["N", 0.0, 0.0, 0.4127], ["N", 0.1667, 0.3333, 0.4127], ["N", 0.3333, 0.6667, 0.4127], ["N", 0.3333, 0.1667, 0.4127], ["N", 0.5, 0.5, 0.4127], ["N", 0.6667, 0.8333, 0.4127], ["N", 0.5, 0.0, 0.4127], ["N", 0.6667, 0.3333, 0.4127], ["N", 0.8333, 0.6667, 0.4127], ["N", 0.8333, 0.1667, 0.4127], ["Ga", 0.0, 0.5, 0.3715], ["Ga", 0.1667, 0.8333, 0.3715], ["Ga", 0.0, 0.0, 0.3715], ["Ga", 0.1667, 0.3333, 0.3715], ["Ga", 0.3333, 0.6667, 0.3715], ["Ga", 0.3333, 0.1667, 0.3715], ["Ga", 0.5, 0.5, 0.3715], ["Ga", 0.6667, 0.8333, 0.3715], ["Ga", 0.5, 0.0, 0.3715], ["Ga", 0.6667, 0.3333, 0.3715], ["Ga", 0.8333, 0.6667, 0.3715], ["Ga", 0.8333, 0.1667, 0.3715], ["N", 0.1667, 0.6667, 0.3581], ["N", 0.3333, 1.0, 0.3581], ["N", 0.1667, 0.1667, 0.3581], ["N", 0.3333, 0.5, 0.3581], ["N", 0.5, 0.8333, 0.3581], ["N", 0.5, 0.3333, 0.3581], ["N", 0.6667, 0.6667, 0.3581], ["N", 0.8333, 1.0, 0.3581], ["N", 0.6667, 0.1667, 0.3581], ["N", 0.8333, 0.5, 0.3581], ["N", 0.0, 0.8333, 0.3581], ["N", 1.0, 0.3333, 0.3581], ["H", 0.3333, 1.0, 0.3366], ["H", 0.1667, 0.1667, 0.3366], ["H", 0.3333, 0.5, 0.3366], ["H", 0.5, 0.8333, 0.3366], ["H", 0.6667, 0.6667, 0.3366], ["H", 0.6667, 0.1667, 0.3366], ["H", 0.8333, 0.5, 0.3366], ["H", 0.0, 0.8333, 0.3366], ["H", 1.0, 0.3333, 0.3366], ["Ga", 0.9991, 0.501, 0.9999], ["Ga", 0.1674, 0.8332, 0.0023], ["Ga", 0.9992, 0.9958, 0.9995], ["Ga", 0.1617, 0.3307, 0.9981], ["Ga", 0.3335, 0.6657, 0.9999], ["Ga", 0.3363, 0.1647, 0.001], ["Ga", 0.4953, 0.496, 0.0017], ["Ga", 0.6647, 0.83, 0.0014], ["Ga", 0.5001, 0.9932, 0.9992], ["Ga", 0.658, 0.3283, 0.9988], ["Ga", 0.8325, 0.6639, 0.0014], ["Ga", 0.8281, 0.1636, 0.0004], ["N", 0.1668, 0.6643, 0.0138], ["N", 0.336, 0.9969, 0.014], ["N", 0.1655, 0.1654, 0.012], ["N", 0.3263, 0.4949, 0.0128], ["N", 0.4999, 0.8287, 0.0154], ["N", 0.4982, 0.3333, 0.0151], ["N", 0.6666, 0.665, 0.014], ["N", 0.8321, 0.998, 0.0128], ["N", 0.663, 0.1642, 0.013], ["N", 0.8285, 0.4946, 0.0128], ["N", 0.9972, 0.8307, 0.0145], ["N", 0.9968, 0.3322, 0.0128], ["Ga", 0.1672, 0.6661, 0.0546], ["Ga", 0.3346, 0.9998, 0.0547], ["Ga", 0.1668, 0.167, 0.0538], ["Ga", 0.3319, 0.4993, 0.0542], ["Ga", 0.4998, 0.833, 0.0552], ["Ga", 0.5004, 0.3334, 0.0551], ["Ga", 0.6668, 0.6667, 0.0549], ["Ga", 0.8332, 0.9997, 0.0543], ["Ga", 0.6657, 0.1663, 0.0541], ["Ga", 0.8323, 0.4986, 0.0542], ["Ga", 0.9995, 0.8333, 0.055], ["Ga", 0.0001, 0.3336, 0.0541], ["N", 0.0, 0.5, 0.0681], ["N", 0.1667, 0.8333, 0.0681], ["N", 0.0, 0.0, 0.0681], ["N", 0.1667, 0.3333, 0.0681], ["N", 0.3333, 0.6667, 0.0681], ["N", 0.3333, 0.1667, 0.0681], ["N", 0.5, 0.5, 0.0681], ["N", 0.6667, 0.8333, 0.0681], ["N", 0.5, 0.0, 0.0681], ["N", 0.6667, 0.3333, 0.0681], ["N", 0.8333, 0.6667, 0.0681], ["N", 0.8333, 0.1667, 0.0681], ["Ga", 0.0, 0.5, 0.1092], ["Ga", 0.1667, 0.8333, 0.1092], ["Ga", 0.0, 0.0, 0.1092], ["Ga", 0.1667, 0.3333, 0.1092], ["Ga", 0.3333, 0.6667, 0.1092], ["Ga", 0.3333, 0.1667, 0.1092], ["Ga", 0.5, 0.5, 0.1092], ["Ga", 0.6667, 0.8333, 0.1092], ["Ga", 0.5, 0.0, 0.1092], ["Ga", 0.6667, 0.3333, 0.1092], ["Ga", 0.8333, 0.6667, 0.1092], ["Ga", 0.8333, 0.1667, 0.1092], ["N", 0.1667, 0.6667, 0.1227], ["N", 0.3333, 1.0, 0.1227], ["N", 0.1667, 0.1667, 0.1227], ["N", 0.3333, 0.5, 0.1227], ["N", 0.5, 0.8333, 0.1227], ["N", 0.5, 0.3333, 0.1227], ["N", 0.6667, 0.6667, 0.1227], ["N", 0.8333, 1.0, 0.1227], ["N", 0.6667, 0.1667, 0.1227], ["N", 0.8333, 0.5, 0.1227], ["N", 0.0, 0.8333, 0.1227], ["N", 1.0, 0.3333, 0.1227], ["Ga", 0.1667, 0.6667, 0.1638], ["Ga", 0.3333, 1.0, 0.1638], ["Ga", 0.1667, 0.1667, 0.1638], ["Ga", 0.3333, 0.5, 0.1638], ["Ga", 0.5, 0.8333, 0.1638], ["Ga", 0.5, 0.3333, 0.1638], ["Ga", 0.6667, 0.6667, 0.1638], ["Ga", 0.8333, 1.0, 0.1638], ["Ga", 0.6667, 0.1667, 0.1638], ["Ga", 0.8333, 0.5, 0.1638], ["Ga", 0.0, 0.8333, 0.1638], ["Ga", 1.0, 0.3333, 0.1638], ["N", 0.0, 0.5, 0.1773], ["N", 0.1667, 0.8333, 0.1773], ["N", 0.0, 0.0, 0.1773], ["N", 0.1667, 0.3333, 0.1773], ["N", 0.3333, 0.6667, 0.1773], ["N", 0.3333, 0.1667, 0.1773], ["N", 0.5, 0.5, 0.1773], ["N", 0.6667, 0.8333, 0.1773], ["N", 0.5, 0.0, 0.1773], ["N", 0.6667, 0.3333, 0.1773], ["N", 0.8333, 0.6667, 0.1773], ["N", 0.8333, 0.1667, 0.1773], ["Ga", 0.0, 0.5, 0.2184], ["Ga", 0.1667, 0.8333, 0.2184], ["Ga", 0.0, 0.0, 0.2184], ["Ga", 0.1667, 0.3333, 0.2184], ["Ga", 0.3333, 0.6667, 0.2184], ["Ga", 0.3333, 0.1667, 0.2184], ["Ga", 0.5, 0.5, 0.2184], ["Ga", 0.6667, 0.8333, 0.2184], ["Ga", 0.5, 0.0, 0.2184], ["Ga", 0.6667, 0.3333, 0.2184], ["Ga", 0.8333, 0.6667, 0.2184], ["Ga", 0.8333, 0.1667, 0.2184], ["N", 0.1667, 0.6667, 0.2319], ["N", 0.3333, 1.0, 0.2319], ["N", 0.1667, 0.1667, 0.2319], ["N", 0.3333, 0.5, 0.2319], ["N", 0.5, 0.8333, 0.2319], ["N", 0.5, 0.3333, 0.2319], ["N", 0.6667, 0.6667, 0.2319], ["N", 0.8333, 1.0, 0.2319], ["N", 0.6667, 0.1667, 0.2319], ["N", 0.8333, 0.5, 0.2319], ["N", 0.0, 0.8333, 0.2319], ["N", 1.0, 0.3333, 0.2319], ["H", 0.3333, 1.0, 0.2533], ["H", 0.1667, 0.1667, 0.2533], ["H", 0.3333, 0.5, 0.2533], ["H", 0.5, 0.8333, 0.2533], ["H", 0.6667, 0.6667, 0.2533], ["H", 0.6667, 0.1667, 0.2533], ["H", 0.8333, 0.5, 0.2533], ["H", 0.0, 0.8333, 0.2533], ["H", 1.0, 0.3333, 0.2533], ["O", 0.1336, 0.536, 0.8166], ["O", 0.6278, 0.7961, 0.96], ["O", 0.5051, 0.762, 0.6795], ["O", 0.2985, 0.1072, 0.6275], ["Ta", 0.622, 0.9913, 0.7438], ["O", 0.9018, 0.3135, 0.8418], ["Ta", 0.0076, 0.6447, 0.6485], ["B", 0.9606, 0.0932, 0.6441], ["O", 0.4428, 0.538, 0.8303], ["O", 0.8801, 0.5564, 0.9103], ["O", 0.0511, 0.7513, 0.8719], ["O", 0.9785, 0.2003, 0.661], ["O", 0.824, 0.6631, 0.9602], ["O", 0.2549, 0.7932, 0.7642], ["Ta", 0.5428, 0.5053, 0.8578], ["O", 0.9298, 0.9258, 0.8635], ["Ta", 0.1063, 0.3804, 0.6734], ["Ta", 0.7244, 0.3232, 0.8406], ["O", 0.5095, 0.5208, 0.6297], ["O", 0.6749, 0.8178, 0.6299], ["O", 0.9852, 0.9805, 0.9617], ["O", 0.6623, 0.336, 0.6264], ["O", 0.0097, 0.8762, 0.9192], ["B", 0.3308, 0.7311, 0.7574], ["Ta", 0.975, 0.2452, 0.9353], ["O", 0.4603, 0.8066, 0.7471], ["O", 0.7543, 0.7644, 0.9106], ["Ta", 0.8905, 0.7705, 0.8838], ["B", 0.7731, 0.8405, 0.6503], ["O", 0.193, 0.3562, 0.7529], ["O", 0.7732, 0.9617, 0.7495], ["O", 0.7314, 0.7327, 0.669], ["O", 0.3116, 0.5149, 0.6653], ["Ta", 0.6352, 0.9722, 0.8205], ["O", 0.4025, 0.2594, 0.7259], ["O", 0.0041, 0.5399, 0.9617], ["Ta", 0.2223, 0.1585, 0.7112], ["O", 0.128, 0.3327, 0.9587], ["O", 0.9178, 0.6359, 0.6842], ["B", 0.8387, 0.5672, 0.7067], ["Ta", 0.0694, 0.3322, 0.8338], ["O", 0.4691, 0.2517, 0.9214], ["O", 0.1582, 0.7209, 0.9123], ["O", 0.9382, 0.5531, 0.7733], ["O", 0.8732, 0.5308, 0.8319], ["O", 0.6198, 0.1223, 0.8378], ["O", 0.7887, 0.3051, 0.678], ["O", 0.6218, 0.3101, 0.961], ["B", 0.9957, 0.9809, 0.9338], ["O", 0.4394, 0.5177, 0.7481], ["O", 0.3678, 0.1652, 0.9641], ["O", 0.6963, 0.1869, 0.7409], ["O", 0.9855, 0.3456, 0.7055], ["Ta", 0.5347, 0.6198, 0.6633], ["O", 0.3785, 0.704, 0.9624], ["B", 0.1533, 0.73, 0.8836], ["O", 0.7431, 0.5915, 0.7192], ["Ta", 0.0236, 0.689, 0.9404], ["Ta", 0.0209, 0.6114, 0.808], ["O", 0.4767, 0.8067, 0.8306], ["O", 0.1686, 0.4115, 0.6282], ["O", 0.2195, 0.0356, 0.6845], ["Ta", 0.5496, 0.4547, 0.7297], ["O", 0.9245, 0.3579, 0.9123], ["O", 0.0218, 0.1241, 0.6186], ["O", 0.7355, 0.6415, 0.8619], ["Ta", 0.7948, 0.3578, 0.7623], ["O", 0.7425, 0.3081, 0.7985], ["O", 0.3492, 0.6612, 0.626], ["O", 0.5935, 0.5002, 0.9134], ["O", 0.4248, 0.3541, 0.8819], ["O", 0.9597, 0.3287, 0.762], ["O", 0.5878, 0.0066, 0.7839], ["O", 0.7574, 0.3595, 0.8804], ["O", 0.9306, 0.9055, 0.7727], ["O", 0.4788, 0.6397, 0.8792], ["O", 0.7701, 0.1474, 0.627], ["O", 0.5742, 0.9693, 0.7045], ["B", 0.0435, 0.9599, 0.7557], ["O", 0.5158, 0.4913, 0.6912], ["B", 0.8767, 0.3652, 0.7001], ["O", 0.1205, 0.8092, 0.8013], ["O", 0.27, 0.5894, 0.7601], ["B", 0.4893, 0.2439, 0.9502], ["B", 0.3039, 0.4896, 0.7536], ["O", 0.0685, 0.0599, 0.7357], ["Ta", 0.6614, 0.2018, 0.6482], ["O", 0.4948, 0.0274, 0.6289], ["B", 0.478, 0.8648, 0.6866], ["B", 0.8197, 0.9299, 0.7743], ["Ta", 0.6602, 0.6428, 0.9417], ["B", 0.2796, 0.5365, 0.6379], ["O", 0.9671, 0.4981, 0.6247], ["O", 0.0834, 0.2808, 0.7963], ["O", 0.8954, 0.9603, 0.6546], ["Ta", 0.3584, 0.6361, 0.8533], ["O", 0.1453, 0.9234, 0.757], ["O", 0.8822, 0.6804, 0.628], ["O", 0.4976, 0.1563, 0.6719], ["O", 0.2482, 0.7136, 0.8678], ["O", 0.5382, 0.9534, 0.9635], ["O", 0.7584, 0.921, 0.799], ["O", 0.0225, 0.1543, 0.8483], ["B", 0.0734, 0.3231, 0.7695], ["B", 0.8534, 0.4259, 0.9015], ["O", 0.5107, 0.5125, 0.9636], ["O", 0.208, 0.4455, 0.8599], ["B", 0.5064, 0.8189, 0.9601], ["O", 0.1696, 0.8153, 0.6332], ["O", 0.1397, 0.8274, 0.9647], ["Ta", 0.3373, 0.0088, 0.6555], ["O", 0.9872, 0.091, 0.9195], ["O", 0.3661, 0.8727, 0.6766], ["O", 0.8385, 0.1715, 0.9612], ["O", 0.6399, 0.3961, 0.7556], ["O", 0.0939, 0.5445, 0.6692], ["B", 0.9057, 0.0287, 0.8533], ["O", 0.8527, 0.4538, 0.7179], ["B", 0.1738, 0.8423, 0.7744], ["O", 0.7739, 0.003, 0.8493], ["O", 0.1988, 0.2918, 0.6945], ["O", 0.5898, 0.383, 0.838], ["B", 0.4926, 0.3636, 0.9069]]}, "structure_after_r2scan": {"lattice_angstrom": [[9.567, 5.524, 0.0], [-9.567, 5.524, 0.0], [0.0, 0.0, 47.559]], "sites_fractional": [["Ga", 0.9973, 0.4984, 0.5871], ["Ga", 0.1694, 0.8356, 0.5914], ["Ga", 0.0047, 0.0123, 0.5882], ["Ga", 0.1612, 0.3312, 0.5916], ["Ga", 0.3354, 0.6674, 0.5881], ["Ga", 0.3323, 0.1639, 0.5905], ["Ga", 0.5011, 0.5022, 0.5908], ["Ga", 0.6695, 0.8332, 0.5909], ["Ga", 0.5029, 0.0042, 0.59], ["Ga", 0.6684, 0.338, 0.5871], ["Ga", 0.8386, 0.6693, 0.5907], ["Ga", 0.8292, 0.1647, 0.5899], ["N", 0.1674, 0.6692, 0.5765], ["N", 0.3338, 0.9975, 0.5765], ["N", 0.1751, 0.1747, 0.5755], ["N", 0.333, 0.498, 0.5764], ["N", 0.5044, 0.8371, 0.5773], ["N", 0.4977, 0.3337, 0.5772], ["N", 0.6705, 0.6674, 0.5772], ["N", 0.8305, 0.9993, 0.576], ["N", 0.6656, 0.169, 0.5753], ["N", 0.8333, 0.5041, 0.5748], ["N", 0.0055, 0.842, 0.5778], ["N", 0.9969, 0.33, 0.5765], ["Ga", 0.1672, 0.6679, 0.5353], ["Ga", 0.3332, 0.9995, 0.5356], ["Ga", 0.1687, 0.1688, 0.5351], ["Ga", 0.3331, 0.4986, 0.5357], ["Ga", 0.5014, 0.8346, 0.5358], ["Ga", 0.4987, 0.3334, 0.5358], ["Ga", 0.6673, 0.6666, 0.536], ["Ga", 0.8322, 0.9996, 0.5353], ["Ga", 0.6665, 0.1666, 0.5349], ["Ga", 0.833, 0.5009, 0.5345], ["Ga", 0.0011, 0.8346, 0.536], ["Ga", 0.9999, 0.3321, 0.5354], ["N", 0.0, 0.5, 0.5219], ["N", 0.1667, 0.8333, 0.5219], ["N", 0.0, 0.0, 0.5219], ["N", 0.1667, 0.3333, 0.5219], ["N", 0.3333, 0.6667, 0.5219], ["N", 0.3333, 0.1667, 0.5219], ["N", 0.5, 0.5, 0.5219], ["N", 0.6667, 0.8333, 0.5219], ["N", 0.5, 0.0, 0.5219], ["N", 0.6667, 0.3333, 0.5219], ["N", 0.8333, 0.6667, 0.5219], ["N", 0.8333, 0.1667, 0.5219], ["Ga", 0.0, 0.5, 0.4807], ["Ga", 0.1667, 0.8333, 0.4807], ["Ga", 0.0, 0.0, 0.4807], ["Ga", 0.1667, 0.3333, 0.4807], ["Ga", 0.3333, 0.6667, 0.4807], ["Ga", 0.3333, 0.1667, 0.4807], ["Ga", 0.5, 0.5, 0.4807], ["Ga", 0.6667, 0.8333, 0.4807], ["Ga", 0.5, 0.0, 0.4807], ["Ga", 0.6667, 0.3333, 0.4807], ["Ga", 0.8333, 0.6667, 0.4807], ["Ga", 0.8333, 0.1667, 0.4807], ["N", 0.1667, 0.6667, 0.4673], ["N", 0.3333, 1.0, 0.4673], ["N", 0.1667, 0.1667, 0.4673], ["N", 0.3333, 0.5, 0.4673], ["N", 0.5, 0.8333, 0.4673], ["N", 0.5, 0.3333, 0.4673], ["N", 0.6667, 0.6667, 0.4673], ["N", 0.8333, 1.0, 0.4673], ["N", 0.6667, 0.1667, 0.4673], ["N", 0.8333, 0.5, 0.4673], ["N", 0.0, 0.8333, 0.4673], ["N", 1.0, 0.3333, 0.4673], ["Ga", 0.1667, 0.6667, 0.4261], ["Ga", 0.3333, 1.0, 0.4261], ["Ga", 0.1667, 0.1667, 0.4261], ["Ga", 0.3333, 0.5, 0.4261], ["Ga", 0.5, 0.8333, 0.4261], ["Ga", 0.5, 0.3333, 0.4261], ["Ga", 0.6667, 0.6667, 0.4261], ["Ga", 0.8333, 1.0, 0.4261], ["Ga", 0.6667, 0.1667, 0.4261], ["Ga", 0.8333, 0.5, 0.4261], ["Ga", 0.0, 0.8333, 0.4261], ["Ga", 1.0, 0.3333, 0.4261], ["N", 0.0, 0.5, 0.4127], ["N", 0.1667, 0.8333, 0.4127], ["N", 0.0, 0.0, 0.4127], ["N", 0.1667, 0.3333, 0.4127], ["N", 0.3333, 0.6667, 0.4127], ["N", 0.3333, 0.1667, 0.4127], ["N", 0.5, 0.5, 0.4127], ["N", 0.6667, 0.8333, 0.4127], ["N", 0.5, 0.0, 0.4127], ["N", 0.6667, 0.3333, 0.4127], ["N", 0.8333, 0.6667, 0.4127], ["N", 0.8333, 0.1667, 0.4127], ["Ga", 0.0, 0.5, 0.3715], ["Ga", 0.1667, 0.8333, 0.3715], ["Ga", 0.0, 0.0, 0.3715], ["Ga", 0.1667, 0.3333, 0.3715], ["Ga", 0.3333, 0.6667, 0.3715], ["Ga", 0.3333, 0.1667, 0.3715], ["Ga", 0.5, 0.5, 0.3715], ["Ga", 0.6667, 0.8333, 0.3715], ["Ga", 0.5, 0.0, 0.3715], ["Ga", 0.6667, 0.3333, 0.3715], ["Ga", 0.8333, 0.6667, 0.3715], ["Ga", 0.8333, 0.1667, 0.3715], ["N", 0.1667, 0.6667, 0.3581], ["N", 0.3333, 1.0, 0.3581], ["N", 0.1667, 0.1667, 0.3581], ["N", 0.3333, 0.5, 0.3581], ["N", 0.5, 0.8333, 0.3581], ["N", 0.5, 0.3333, 0.3581], ["N", 0.6667, 0.6667, 0.3581], ["N", 0.8333, 1.0, 0.3581], ["N", 0.6667, 0.1667, 0.3581], ["N", 0.8333, 0.5, 0.3581], ["N", 0.0, 0.8333, 0.3581], ["N", 1.0, 0.3333, 0.3581], ["H", 0.3333, 1.0, 0.3366], ["H", 0.1667, 0.1667, 0.3366], ["H", 0.3333, 0.5, 0.3366], ["H", 0.5, 0.8333, 0.3366], ["H", 0.6667, 0.6667, 0.3366], ["H", 0.6667, 0.1667, 0.3366], ["H", 0.8333, 0.5, 0.3366], ["H", 0.0, 0.8333, 0.3366], ["H", 1.0, 0.3333, 0.3366], ["Ga", 0.9997, 0.5018, 0.0002], ["Ga", 0.1684, 0.8337, 0.0024], ["Ga", 0.0, 0.9958, 0.9996], ["Ga", 0.1631, 0.3311, 0.9986], ["Ga", 0.3338, 0.6657, 0.0001], ["Ga", 0.3367, 0.1655, 0.0007], ["Ga", 0.4969, 0.496, 0.0012], ["Ga", 0.6655, 0.8304, 0.0013], ["Ga", 0.5015, 0.9937, 0.9992], ["Ga", 0.6586, 0.3277, 0.9991], ["Ga", 0.8327, 0.6638, 0.0011], ["Ga", 0.8301, 0.1643, 0.0003], ["N", 0.168, 0.665, 0.014], ["N", 0.3374, 0.9982, 0.0138], ["N", 0.1659, 0.1652, 0.0122], ["N", 0.3287, 0.4958, 0.0127], ["N", 0.5009, 0.829, 0.0153], ["N", 0.4989, 0.3336, 0.015], ["N", 0.6674, 0.6655, 0.0138], ["N", 0.833, 0.9981, 0.0128], ["N", 0.6646, 0.1638, 0.013], ["N", 0.8287, 0.495, 0.0128], ["N", 0.9976, 0.8303, 0.0144], ["N", 0.9979, 0.3329, 0.0128], ["Ga", 0.1673, 0.6663, 0.0548], ["Ga", 0.3349, 0.0001, 0.0546], ["Ga", 0.1669, 0.1669, 0.0539], ["Ga", 0.3324, 0.4994, 0.0542], ["Ga", 0.5, 0.8331, 0.0552], ["Ga", 0.5003, 0.3335, 0.055], ["Ga", 0.6669, 0.6667, 0.0548], ["Ga", 0.8332, 0.9997, 0.0543], ["Ga", 0.6659, 0.1662, 0.0541], ["Ga", 0.8322, 0.4988, 0.0542], ["Ga", 0.9994, 0.8331, 0.055], ["Ga", 0.0, 0.3335, 0.0542], ["N", 0.0, 0.5, 0.0681], ["N", 0.1667, 0.8333, 0.0681], ["N", 0.0, 0.0, 0.0681], ["N", 0.1667, 0.3333, 0.0681], ["N", 0.3333, 0.6667, 0.0681], ["N", 0.3333, 0.1667, 0.0681], ["N", 0.5, 0.5, 0.0681], ["N", 0.6667, 0.8333, 0.0681], ["N", 0.5, 0.0, 0.0681], ["N", 0.6667, 0.3333, 0.0681], ["N", 0.8333, 0.6667, 0.0681], ["N", 0.8333, 0.1667, 0.0681], ["Ga", 0.0, 0.5, 0.1092], ["Ga", 0.1667, 0.8333, 0.1092], ["Ga", 0.0, 0.0, 0.1092], ["Ga", 0.1667, 0.3333, 0.1092], ["Ga", 0.3333, 0.6667, 0.1092], ["Ga", 0.3333, 0.1667, 0.1092], ["Ga", 0.5, 0.5, 0.1092], ["Ga", 0.6667, 0.8333, 0.1092], ["Ga", 0.5, 0.0, 0.1092], ["Ga", 0.6667, 0.3333, 0.1092], ["Ga", 0.8333, 0.6667, 0.1092], ["Ga", 0.8333, 0.1667, 0.1092], ["N", 0.1667, 0.6667, 0.1227], ["N", 0.3333, 1.0, 0.1227], ["N", 0.1667, 0.1667, 0.1227], ["N", 0.3333, 0.5, 0.1227], ["N", 0.5, 0.8333, 0.1227], ["N", 0.5, 0.3333, 0.1227], ["N", 0.6667, 0.6667, 0.1227], ["N", 0.8333, 1.0, 0.1227], ["N", 0.6667, 0.1667, 0.1227], ["N", 0.8333, 0.5, 0.1227], ["N", 0.0, 0.8333, 0.1227], ["N", 1.0, 0.3333, 0.1227], ["Ga", 0.1667, 0.6667, 0.1638], ["Ga", 0.3333, 1.0, 0.1638], ["Ga", 0.1667, 0.1667, 0.1638], ["Ga", 0.3333, 0.5, 0.1638], ["Ga", 0.5, 0.8333, 0.1638], ["Ga", 0.5, 0.3333, 0.1638], ["Ga", 0.6667, 0.6667, 0.1638], ["Ga", 0.8333, 1.0, 0.1638], ["Ga", 0.6667, 0.1667, 0.1638], ["Ga", 0.8333, 0.5, 0.1638], ["Ga", 0.0, 0.8333, 0.1638], ["Ga", 1.0, 0.3333, 0.1638], ["N", 0.0, 0.5, 0.1773], ["N", 0.1667, 0.8333, 0.1773], ["N", 0.0, 0.0, 0.1773], ["N", 0.1667, 0.3333, 0.1773], ["N", 0.3333, 0.6667, 0.1773], ["N", 0.3333, 0.1667, 0.1773], ["N", 0.5, 0.5, 0.1773], ["N", 0.6667, 0.8333, 0.1773], ["N", 0.5, 0.0, 0.1773], ["N", 0.6667, 0.3333, 0.1773], ["N", 0.8333, 0.6667, 0.1773], ["N", 0.8333, 0.1667, 0.1773], ["Ga", 0.0, 0.5, 0.2184], ["Ga", 0.1667, 0.8333, 0.2184], ["Ga", 0.0, 0.0, 0.2184], ["Ga", 0.1667, 0.3333, 0.2184], ["Ga", 0.3333, 0.6667, 0.2184], ["Ga", 0.3333, 0.1667, 0.2184], ["Ga", 0.5, 0.5, 0.2184], ["Ga", 0.6667, 0.8333, 0.2184], ["Ga", 0.5, 0.0, 0.2184], ["Ga", 0.6667, 0.3333, 0.2184], ["Ga", 0.8333, 0.6667, 0.2184], ["Ga", 0.8333, 0.1667, 0.2184], ["N", 0.1667, 0.6667, 0.2319], ["N", 0.3333, 1.0, 0.2319], ["N", 0.1667, 0.1667, 0.2319], ["N", 0.3333, 0.5, 0.2319], ["N", 0.5, 0.8333, 0.2319], ["N", 0.5, 0.3333, 0.2319], ["N", 0.6667, 0.6667, 0.2319], ["N", 0.8333, 1.0, 0.2319], ["N", 0.6667, 0.1667, 0.2319], ["N", 0.8333, 0.5, 0.2319], ["N", 0.0, 0.8333, 0.2319], ["N", 1.0, 0.3333, 0.2319], ["H", 0.3333, 1.0, 0.2533], ["H", 0.1667, 0.1667, 0.2533], ["H", 0.3333, 0.5, 0.2533], ["H", 0.5, 0.8333, 0.2533], ["H", 0.6667, 0.6667, 0.2533], ["H", 0.6667, 0.1667, 0.2533], ["H", 0.8333, 0.5, 0.2533], ["H", 0.0, 0.8333, 0.2533], ["H", 1.0, 0.3333, 0.2533], ["O", 0.1549, 0.5516, 0.8189], ["O", 0.6262, 0.7939, 0.9596], ["O", 0.511, 0.764, 0.6796], ["O", 0.3078, 0.1144, 0.628], ["Ta", 0.6201, 0.0106, 0.7449], ["O", 0.9126, 0.3106, 0.8375], ["Ta", 0.0184, 0.6509, 0.6484], ["B", 0.9625, 0.0951, 0.645], ["O", 0.4486, 0.538, 0.8305], ["O", 0.8859, 0.5541, 0.911], ["O", 0.0556, 0.7498, 0.8724], ["O", 0.9839, 0.2039, 0.6619], ["O", 0.8247, 0.6641, 0.9599], ["O", 0.2366, 0.7851, 0.7814], ["Ta", 0.5465, 0.5091, 0.859], ["O", 0.9449, 0.9342, 0.8639], ["Ta", 0.1114, 0.3826, 0.6748], ["Ta", 0.7358, 0.3275, 0.8413], ["O", 0.5111, 0.5202, 0.6295], ["O", 0.678, 0.8188, 0.6298], ["O", 0.9836, 0.9764, 0.9618], ["O", 0.6714, 0.3429, 0.6262], ["O", 0.013, 0.8735, 0.9197], ["B", 0.343, 0.7897, 0.7649], ["Ta", 0.9825, 0.2432, 0.9356], ["O", 0.4148, 0.8956, 0.7469], ["O", 0.7619, 0.7688, 0.9105], ["Ta", 0.8975, 0.775, 0.8834], ["B", 0.7754, 0.8414, 0.6505], ["O", 0.2244, 0.4527, 0.7519], ["O", 0.757, 0.9563, 0.7511], ["O", 0.7358, 0.7309, 0.6683], ["O", 0.3157, 0.5155, 0.6659], ["Ta", 0.6436, 0.9752, 0.8225], ["O", 0.4249, 0.2823, 0.7268], ["O", 0.0055, 0.5427, 0.9624], ["Ta", 0.2466, 0.1736, 0.7118], ["O", 0.1322, 0.3319, 0.9594], ["O", 0.9355, 0.651, 0.6844], ["B", 0.8538, 0.5822, 0.7065], ["Ta", 0.0832, 0.3333, 0.831], ["O", 0.4756, 0.2579, 0.9214], ["O", 0.1627, 0.7212, 0.9132], ["O", 0.9489, 0.5715, 0.778], ["O", 0.8891, 0.5318, 0.8345], ["O", 0.629, 0.127, 0.8388], ["O", 0.7993, 0.3203, 0.6781], ["O", 0.6218, 0.3049, 0.9615], ["B", 0.999, 0.9788, 0.934], ["O", 0.4733, 0.5548, 0.75], ["O", 0.3664, 0.1726, 0.9636], ["O", 0.7118, 0.204, 0.7428], ["O", 0.9897, 0.35, 0.7066], ["Ta", 0.5386, 0.6221, 0.6628], ["O", 0.3773, 0.7008, 0.9624], ["B", 0.1565, 0.7278, 0.8846], ["O", 0.7599, 0.6106, 0.7186], ["Ta", 0.0263, 0.6911, 0.9407], ["Ta", 0.0404, 0.6296, 0.8122], ["O", 0.4842, 0.8084, 0.832], ["O", 0.1745, 0.409, 0.6286], ["O", 0.2359, 0.0453, 0.6854], ["Ta", 0.5689, 0.4794, 0.7306], ["O", 0.9395, 0.3624, 0.9133], ["O", 0.0231, 0.1211, 0.6196], ["O", 0.7415, 0.6496, 0.8617], ["Ta", 0.8113, 0.3818, 0.764], ["O", 0.7452, 0.319, 0.7989], ["O", 0.3518, 0.6598, 0.6264], ["O", 0.5934, 0.5061, 0.9111], ["O", 0.4221, 0.3522, 0.8816], ["O", 0.9794, 0.3607, 0.7639], ["O", 0.5964, 0.0071, 0.7859], ["O", 0.7744, 0.3569, 0.8808], ["O", 0.9401, 0.9275, 0.7719], ["O", 0.476, 0.637, 0.8792], ["O", 0.7798, 0.1545, 0.6274], ["O", 0.5856, 0.9688, 0.7053], ["B", 0.0659, 0.9861, 0.7595], ["O", 0.5243, 0.5003, 0.6919], ["B", 0.8857, 0.3764, 0.7007], ["O", 0.097, 0.8268, 0.8101], ["O", 0.3731, 0.6843, 0.7684], ["B", 0.4907, 0.2467, 0.9502], ["B", 0.3545, 0.5627, 0.7571], ["O", 0.1077, 0.0891, 0.7395], ["Ta", 0.6733, 0.2117, 0.6483], ["O", 0.5046, 0.0352, 0.629], ["B", 0.4879, 0.8694, 0.687], ["B", 0.8227, 0.9417, 0.7747], ["Ta", 0.6627, 0.6461, 0.941], ["B", 0.2833, 0.5344, 0.6383], ["O", 0.9778, 0.5032, 0.6248], ["O", 0.1285, 0.3191, 0.7928], ["O", 0.8928, 0.9637, 0.6561], ["Ta", 0.3569, 0.6331, 0.8525], ["O", 0.1644, 0.947, 0.7653], ["O", 0.8901, 0.6831, 0.6279], ["O", 0.5095, 0.1642, 0.6721], ["O", 0.2504, 0.7113, 0.8686], ["O", 0.5351, 0.9508, 0.9634], ["O", 0.7744, 0.9362, 0.8008], ["O", 0.0299, 0.1476, 0.8414], ["B", 0.1076, 0.3786, 0.7691], ["B", 0.8667, 0.4267, 0.9021], ["O", 0.5187, 0.5102, 0.9631], ["O", 0.2106, 0.4383, 0.8595], ["B", 0.504, 0.8169, 0.9599], ["O", 0.1791, 0.8213, 0.6331], ["O", 0.1442, 0.8298, 0.9647], ["Ta", 0.3488, 0.0166, 0.6556], ["O", 0.9953, 0.0897, 0.9194], ["O", 0.3784, 0.8809, 0.6768], ["O", 0.8441, 0.1688, 0.9611], ["O", 0.6608, 0.4228, 0.7565], ["O", 0.1004, 0.5473, 0.6696], ["B", 0.916, 0.0312, 0.8518], ["O", 0.8656, 0.4686, 0.7183], ["B", 0.1692, 0.8627, 0.7853], ["O", 0.7838, 0.0073, 0.8515], ["O", 0.2064, 0.2987, 0.6964], ["O", 0.6021, 0.3882, 0.8406], ["B", 0.4928, 0.3658, 0.9063]]}, "definitions": "The barrier for holes is the channel's valence edge less the insulator's, and that for electrons is the insulator's conduction edge less the channel's. By our own rule, the glass's valence edge passes over one filled level for every 20 anions, which in oxides usually puts it 0.2 to 0.7 eV under the highest, and with nitrogen can put it further. Its conduction edge passes over up to as many empty levels that are spread over fewer than ten atoms.", "run_times": ["r²SCAN and HSE06 on the channel's crystal (4 atoms): 11 s on 16 vCPUs (Intel Xeon).", "melt, quench and vibrations of the glass with PET-MAD, 6 runs (108 atoms): 2,777 to 2,928 s each on 4 vCPUs (AMD EPYC).", "r²SCAN relaxation of the glass in the DFT code, 6 runs (108 atoms): 196 to 463 s each on 16 vCPUs (AMD EPYC).", "levels of the glass in the DFT code, once with HSE06 and twice with dielectric-dependent PBE0, 6 runs (108 atoms): 207 to 938 s each on 16 vCPUs (AMD EPYC).", "melt and quench of the insulator on the channel with PET-MAD, 10 runs (291 atoms): 809 to 2,109 s each on 16 vCPUs (AMD EPYC, Intel Xeon).", "r²SCAN relaxation of the stack in the DFT code, 10 runs (381 atoms): 459 to 954 s each on 16 vCPUs (AMD EPYC, Intel Xeon)."]}